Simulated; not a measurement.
{"formula": "Ag2CdSiTe2Se2", "space_group": "C2", "property": "point defect", "of": {"defect": "Cd vacancy"}, "method": {"name": "r²SCAN+rVV10 supercell at one k-point, searched from several starting structures in PBEsol, corrected for its size, and set against HSE06's band edges", "program": "VASP 6.6.1, with our DFT code for the band edges and the permittivity, and pydefect 0.10.1 for the correction"}, "notes": ["Charges from +2 to −2 were calculated, in a supercell of 48 atoms whose images lie 11.4 Å apart. There, at one mean-value k-point, away from Γ, VASP relaxed 22 defect structures with PBEsol, and then, with r²SCAN+rVV10, the best at each charge that the defect held. A relaxation stops, often at its first step in the second functional, once it is predicted to gain under 4 meV more in the first or 8 meV in the second, and that gain is counted. One that runs out of steps may have up to 50 meV left. The size correction (after Kumagai and Oba) uses a static permittivity of 10.2 to 11.5 by axis.", "The remaining notes are on the crystal's structure and ground state.", "r²SCAN+rVV10 puts Cu's and Ag's filled d levels too high, so such a compound's gap is typically 0.6 to 1.1 eV too narrow, and can close.", "With spin–orbit coupling a gap in r²SCAN+rVV10 is usually too narrow, so it needn't be nearer the real one than the gap without."], "caution": "Some of these results are doubtful; see the notes after them.", "values": {"host_band_gap_eV": 1.33, "stable_charges": [0, -1, -2], "transition_levels": [{"charges": "0/-1", "above_valence_band_eV": 0.1, "below_conduction_band_eV": 1.23, "kind": "probably a shallow acceptor"}, {"charges": "-1/-2", "above_valence_band_eV": 0.37, "below_conduction_band_eV": 0.95}], "formation_energy_with_fermi_level_at_valence_band_top_eV": {"0": 1.68, "-1": 1.77, "-2": 2.15}, "formation_energy_with_fermi_level_in_mid_gap_eV": 0.82, "growth_for_these_energies": {"favours_the_defect": "most", "chemical_potentials_from_elements_at_0_K_eV": {"Cd": -1.03}, "in_equilibrium_with": ["the phases into which the crystal would decompose, in its place", "elemental Te", "solid CdTe from the Materials Project"]}, "opposite_growth": {"chemical_potentials_from_elements_at_0_K_eV": {"Cd": -0.79}, "in_equilibrium_with": ["the phases into which the crystal would decompose, in its place", "elemental Ag", "solid Ag₂Te from the Materials Project", "solid CdTe from the Materials Project"], "adds_to_formation_energy_eV": 0.24}, "unpaired_electrons": {"0": 0, "-1": 1, "-2": 0}}, "structure": {"cell": {"a": 13.541, "b": 6.044, "c": 6.004, "beta": 114.75}, "sites": [["Ag", "4c", 0.2487, 0, 0.2842], ["Cd", "2a", 0, 0.533, 0], ["Si", "2b", 0, 0.051, 0.5], ["Te", "4c", 0.1277, 0.8039, 0.8387], ["Se", "4c", 0.1102, 0.253, 0.3738]], "relaxed_in": "r²SCAN+rVV10", "starting_structure": "a calculated one from the Open Quantum Materials Database"}, "ground_state": {"method": "r²SCAN+rVV10", "program": "our DFT code", "energy_above_hull_meV_per_atom": 60, "magnetic_order": "none"}, "notes_on_the_results": {"notes": ["Aligned by the mean electrostatic potential, HSE06's valence-band top lies 0.34 eV below r²SCAN+rVV10's, and its conduction-band bottom 0.20 eV above r²SCAN+rVV10's, whose gap is 0.79 eV with the supercell's settings. These values leave out spin–orbit coupling, which narrows the ground state's gap by 0.11 eV. Unless it is said below, a deep level stays put while those edges move, so its depth changes by that edge's shift.", "At a charge of 0 and −1 the hole has a wide orbital made of the band's own states, so that hole's energy is counted from the valence-band top, and moves with it from r²SCAN to HSE06.", "At a charge of −2, its 2 nearest Se (at first 2.71 Å away) move about 0.15 Å inwards, and its 2 nearest Te (at first 2.83 Å away) move about 0.3 Å inwards. At a charge of −1, with one unpaired electron, its 2 nearest Se (at first 2.71 Å away) move about 0.15 Å inwards, and its 2 nearest Te (at first 2.83 Å away) move about 0.35 Å inwards. At a charge of 0, its 2 nearest Se (at first 2.71 Å away) move about 0.15 Å inwards, and its 2 nearest Te (at first 2.83 Å away) move about 0.45 Å inwards.", "These energies put the crystal 60 meV per atom above its competing phases of other formulas, so it is taken as level with them, which narrows the chemical potentials' range or fixes them.", "The following capture's numbers are only for information, and aren't settled, since a carrier has a wide orbital, which so small a cell confines. At a charge of −1 the defect can capture an electron from the conduction-band bottom, which frees 0.95 eV. The atoms then move, by 1.9 amu^½ Å in mass-weighted distance, and give 0.07 eV to phonons, so the emission peaks at 0.89 eV. Of that relaxation, 0.05 eV is the correction for the cell's size, mostly for the ions' polarisation beyond it. The motion and its forces are only those within the cell. They relax too little within the cell for the phonons' energy to be told from noise, but by a classical estimate the band is 0.14 eV wide at half its height at 300 K. As it came, that energy is 23 meV, for a Huang–Rhys factor of 2.8, which is only for information. The two states' parabolas cross 3.0 eV up, which is the classical barrier to capture without light. Any error in HSE06's gap passes into these energies.", "At a charge of +2 at least one starting structure didn't settle, or rearranged the whole cell, and is left out. At a charge of 0 or above, the vacancy's holes can bond the anions around it in many ways. So further starting structures brought those anions together, or moved one towards the empty site. The most promising new structures, if any, were also relaxed in r²SCAN+rVV10, and count where it finds them clearly lower. A still lower one isn't ruled out.", "With the Fermi level less than 0.26 eV below the conduction-band bottom its energy is below zero, so it would form until it had pushed the Fermi level back. No growth is in equilibrium with so unstable a crystal. Its own atoms' chemical potentials are on average 0.06 eV higher than those that are used, and one element's may be many times that, which would shift the formation energies, but not the levels.", "The level (0/−1) is probably shallow, since nearly all of its depth is the correction for the cell's size."], "on_the_method": {"known_error": "This sort of defect wasn't checked systematically, but donors' levels deeper than 0.1 eV were 0.4 eV from measured ones on average, and anion vacancies' 0.6 eV; formation energies were 0.5 eV off for Schottky and Frenkel pairs, nearly all in halides, and a like calculation of neutral oxygen vacancies was 0.8 eV off."}}, "run_times": {"this_property": ["Our DFT code, r²SCAN single point, 2 runs (8 atoms): 10 s (48 k-points) and 22 s (200 k-points) on 4 vCPUs.", "Our DFT code, r²SCAN single point with band energies, 3 runs (8 atoms, 96 k-points): from 16 s (bands at 17 k-points) to 44 s (bands at 180 k-points) on 4 vCPUs, summing to 96 s.", "Our DFT code, HSE06 single point with band energies (8 atoms, 75 k-points, bands at 2 k-points): 2.4 min on 16 vCPUs (AMD EPYC).", "Our DFT code, HSE06 single point (8 atoms, 75 k-points): 1.8 min on 16 vCPUs (AMD EPYC).", "Our DFT code, r²SCAN single point with band energies (8 atoms, 100 k-points, bands at 4 k-points): 16 s on 4 vCPUs (AMD EPYC).", "Our DFT code, r²SCAN DFPT Γ-point phonons, permittivity and Born charges with their ground state (8 atoms, 96 k-points, 648-point k-mesh for the density and further k-points of its own for the field's response): 3.2 min on 16 vCPUs (AMD EPYC).", "pydefect, finite-size charge corrections, 18 runs: 2 to 3 s each on 4 vCPUs (AMD EPYC), summing to 38 s.", "Its runs, timed or not, include those on the perfect crystal, and any on an element, but not those behind its hull of competing phases."]}}